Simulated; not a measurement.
{"formula": "CaFe2P2", "space_group": "I4/mmm", "property": "Raman spectrum", "method": {"name": "harmonic modes at Γ, from force constants by displacements in r²SCAN", "program": "The DFT code, with our own scripts for the modes and their symmetries", "known_error": "In our tests on 8 metals, half of 23 measured Raman lines were met within 2.1%, but three were 13 to 15% off."}, "notes": ["Only a few kinds of bond are examined in naming a mode's motion, so it may also stretch others.", "The lines' areas aren't calculated.", "The magnetic order has less symmetry than the atoms, and the modes are averaged over its domains, so any splitting that it causes is left out.", "Scattering by magnons is left out.", "The k-points can move a metal's low modes far: in our tests a denser mesh raised one by half in one metal, and made a large imaginary one real in another.", "The remaining notes are on the crystal's structure and ground state.", "In square sheets of Fe in tetrahedra, r²SCAN gives moments that are too large, and often a gap. Real crystals with such sheets are mostly metals, with smaller moments or, as in FeSe and LiFeAs, no magnetic order.", "r²SCAN can give a metal moments that are too large, or that the real one lacks, and can choose the wrong order."], "caution": "Some of these results are doubtful; see the notes after them.", "structure": {"cell": {"a": 3.79, "c": 11.166}, "sites": [["Ca", "2a", 0, 0, 0], ["Fe", "4d", 0, 0.5, 0.25], ["P", "4e", 0, 0, 0.3601]], "relaxed_in": "r²SCAN", "starting_structure": "a measured one from the Crystallography Open Database"}, "values": {"lines_allowed_by_symmetry": 4, "strongest_line_cm-1": null, "strongest_line_percent_of_area": null, "strongest_line_efficiency_1e-9_per_cm_per_sr": null, "total_efficiency_1e-9_per_cm_per_sr": null, "lines": [{"frequency_cm-1": 183, "symmetry": "Eg", "kinetic_energy_and_motion": "Fe 52%, P 48%"}, {"frequency_cm-1": 231, "symmetry": "B1g", "kinetic_energy_and_motion": "Fe 100%"}, {"frequency_cm-1": 290, "symmetry": "A1g", "kinetic_energy_and_motion": "P 100%"}, {"frequency_cm-1": 367, "symmetry": "Eg", "kinetic_energy_and_motion": "P 52%, Fe 48%; stretches Fe–P"}], "optical_modes_by_where_symmetry_allows_them": {"Raman": "A1g + B1g + 2Eg", "infrared": "2A2u + 2Eu"}}, "ground_state": {"method": "r²SCAN", "program": "dft", "energy_above_hull_meV_per_atom": 0, "magnetic_order": "antiferromagnetic"}, "notes_on_the_results": {"notes": ["In frozen waves, with the same functional and other k-points, the mode nearest to the one at 183 cm⁻¹ lies at 165, so that frequency is doubtful.", "In r²SCAN the crystal has no gap, so any laser would be in resonance.", "A separate calculation of its harmonic spectrum, by frozen waves, found no imaginary mode at its own wavevectors.", "The remaining notes are on the crystal's structure and ground state.", "Its volume ends 8% larger and its cell's c ends 12% longer than in the measured structure from which it began, which is beyond the usual error.", "In its magnetic order, a distortion strains the crystal by up to 1.3%, which is averaged out in the structure that is given."]}, "run_times": {"this_property": ["r²SCAN finite-difference Γ-point phonons with their ground state (10 atoms, 640 k-points, spin-polarised): 12 min on 16 vCPUs (AMD EPYC)."]}}